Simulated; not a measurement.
{"formula": "Sr2Pd4PtSn3", "space_group": "P-4m2", "property": "optical response and colour of a metal", "method": {"name": "r²SCAN", "program": "dft", "known_error": "In our tests on 21 metals, its reflectance near 633 nm missed the measured one by 4 percentage points in the median, but by 19 to 28 in copper, TiN and AuAl₂, and in an earlier test by 38 in VN."}, "notes": ["The spectrum is that of independent particles, without local fields or spin–orbit coupling. The free electrons' damping isn't calculated, but taken as 0.1 eV. The transitions between bands are smeared by 0.1 eV, and their lifetimes, which would smooth peaks and dips, are left out.", "A reflectance is a flat surface's at normal incidence, and the colour is that of its mirror reflection in daylight. They and ε are means over polarisations. The film is free-standing and has that mean ε, and the sunlight is AM1.5G. The sphere is far smaller than the wavelength, and a value for a range is a mean over photon energy.", "The lowest plasmon is taken as the first energy at which ε₁ rises through zero with an ε₂ under 2, or under 5 if that zero is sharp. The strongest peak of energy loss can lie far higher. Over 8 eV ε₁ often grazes zero, so the plasmon can be many eV wide, and another zero could have counted. Its energy hasn't been tested against measurement."], "structure": {"cell": {"a": 4.441, "c": 11.284}, "sites": [["Sr", "2g", 0, 0.5, 0.2632], ["Pd", "1a", 0, 0, 0], ["Pd", "1b", 0.5, 0.5, 0], ["Pd", "2g", 0, 0.5, 0.6399], ["Pt", "1c", 0.5, 0.5, 0.5], ["Sn", "1d", 0, 0, 0.5], ["Sn", "2g", 0, 0.5, 0.8723]], "relaxed_in": "r²SCAN", "starting_structure": "a calculated one from the Alexandria database"}, "values": {"unscreened_plasma_energy_of_free_electrons_eV": 4.89, "least_unscreened_plasma_energy_over_polarisations_eV": 3.57, "polarisation_of_plasmon_and_onset": "across c", "lowest_plasmon_eV": 12.12, "interband_onset_eV": null, "reflectance_percent": {"450 nm": 47, "550 nm": 57, "633 nm": 62, "650 nm": 62}, "permittivity_at_633_nm": {"ε1": -7.7, "ε2": 12}, "interband_ε2": {"0.5 eV": 72, "0.75 eV": 38, "1 eV": 25, "1.25 eV": 16, "1.5 eV": 14, "2 eV": 11, "3 eV": 6.6, "5 eV": 4.9}, "plasmonic_quality_−ε1/ε2_at_633_nm": 0.65, "colour_CIELAB": {"L*": 80, "a*": 1, "b*": 9, "C*": 9}, "sunlight_absorbed_by_an_opaque_piece_percent": 35, "daylight_through_a_10_nm_film_percent": 40, "width_of_hyperbolic_range_eV": 0.0, "absorption_of_a_small_sphere_in_water_um2_per_um3": {"400 to 700 nm": 31, "700 to 1350 nm": 6.0}, "mean_interband_ε2_from_800_to_2500_nm": 29}, "ground_state": {"method": "r²SCAN", "program": "dft", "energy_above_hull_meV_per_atom": 80, "magnetic_order": "none"}, "notes_on_the_results": {"notes": ["The free electrons' plasma energy is 4.89 eV (5.4 across c and 3.6 along c). The plasmon is given for light polarised across c, where the crystal conducts best. That polarisation's ε₁ first rises through zero at 4.46 eV, but with an ε₂ of 4.9 that is too damped to count as a plasmon. With such a loss a zero counts only if its width is under a fifth of its energy, and this one's width is more than that energy. The lowest zero that is sharp, or has little loss, is the plasmon at 12.12 eV.", "For light polarised across c, the ε₂ of the transitions between bands is already over 1 at 0.3 eV, the lowest energy that is looked at, so no onset is given. A clear window, in which it stays under 1 just above the plasmon, is looked for only where the plasmon lies under 5 eV.", "The absorption of a small sphere of it in water has no strong, clear peak between 0.5 and 5 eV, but rises to 72 μm² per μm³ by 5 eV. The sphere's plasmon needs ε₁ near −3.5 and a small ε₂.", "From 3.52 eV to 4.45 eV, ε₁ is negative for one polarisation and positive for another, and that is the widest of several such stretches. But to count as hyperbolic it has to be larger in size than ε₂ in both, and no such range is 0.05 eV wide. Within that stretch it comes nearest at 3.62 eV, where ε is −0.67 + 5.7i across c and 0.62 + 5.4i along c."]}, "run_times": {"this_property": ["r²SCAN single point with independent-particle optics (10 atoms, 256 k-points, 128-point k-mesh for the optics, 179 bands, k·p interpolation between the k-points): 2.9 min on 4 vCPUs (AMD EPYC)."]}}